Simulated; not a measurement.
{"formula": "YAl2", "space_group": "Fd-3m", "property": "the elastic constants, and the bulk, shear and Young's moduli", "method": {"name": "small strains, starting from the crystal as relaxed in vdW-DF2", "program": "VASP 6.6.1", "run_in": "vdW-DF2", "as_run": ["VASP strained the relaxed crystal, in vdW-DF2."], "in_general": "The cell is strained slightly along each independent direction, its atoms are relaxed, and the elastic constants are read from the stresses, in the ground state's own method and magnetic order. The moduli are Hill's means for a dense polycrystal at 0 K. They say how a perfect crystal gives at first, and nothing of when it yields or breaks. Our DFT code, VASP or ABINIT gives the forces and stresses, and our own scripts fit the constants to them. Outside our DFT code they also relax the atoms, and they correct VASP's stress for its cutoff."}, "notes": ["VASP strained the relaxed crystal, in vdW-DF2."], "structure": {"origin_choice": 2, "cell": {"a": 7.939}, "sites": [["Y", "8a", 0.125, 0.125, 0.125], ["Al", "16d", 0.5, 0.5, 0.5]], "relaxed_in": "vdW-DF2", "starting_structure": "a calculated one from the Materials Project"}, "values": {"bulk_modulus_in_GPa": 76, "shear_modulus_in_GPa": 54, "Young's_modulus_in_GPa": 131}, "notes_on_the_results": {"notes": ["Elastic constants in GPa (atoms relaxed under strains of about 2%): C₁₁ = 159, C₁₂ = 33.7, C₄₄ = 49.0.", "A polycrystal, by Hill's mean: bulk modulus 75.6 GPa, shear modulus 54.2 GPa, Young's modulus 131 GPa, Poisson's ratio 0.21."]}, "run_times": {"this_calculation": ["The learned potential PET-OMat, finite-difference Hessian to precondition DFT's relaxation, 2 runs (6 atoms): 9 s each on 4 vCPUs (AMD EPYC).", "VASP, vdW-DF2 relaxation in a fixed cell for the elastic constants, 2 runs (6 atoms, 12×12×12 k-mesh, 3 steps): 5.8 to 36 min each on 16 vCPUs.", "Together these used 11 vCPU-hours."]}}